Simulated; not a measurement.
{"formula": "Rb2Ag(SCN)3", "space_group": "P2_1/c", "property": "surface energy and band edges", "of": {"face": "(0 1 0)", "termination": "Rb, with N at 0.39 Å beneath it as cut"}, "method": {"name": "r²SCAN on a slab, with HSE06 for the band edges that are marked so", "program": "dft", "known_error": "In our tests on ten faces, ionisation energies were on average 0.4 eV off in HSE06 and 0.8 in r²SCAN, and up to 1.1 and 1.7 too low (MgO), and seven faces' affinities 0.3 and 0.4 eV off on average, and up to 0.9 and 1.2; the surface energy is untested."}, "notes": ["The cut isn't flat, but goes round some atoms.", "The cut breaks 11.6 Rb–N (3.01 to 3.12 Å) and 2.9 Rb–C (3.35 Å) bonds per nm², for the two new faces together.", "The slab is bare and stoichiometric. A learned potential (PET-OMat) chose its cut and starting positions, from which r²SCAN relaxed it, with its middle held. A reconstruction may have been missed.", "The remaining notes are on the crystal's structure and ground state.", "r²SCAN puts Cu's and Ag's filled d levels too high, so such a compound's gap is typically 0.6 to 1.1 eV too narrow, and can close."], "structure": {"cell": {"a": 9.31, "b": 16, "c": 7.802, "beta": 107.76}, "sites": [["Rb", "4e", 0.1406, 0.0079, 0.3223], ["Rb", "4e", 0.3047, 0.1568, 0.956], ["Ag", "4e", 0.2607, 0.7422, 0.2719], ["C", "4e", 0.0135, 0.1883, 0.5721], ["C", "4e", 0.2479, 0.5486, 0.3785], ["C", "4e", 0.4397, 0.1515, 0.4925], ["N", "4e", 0.0702, 0.122, 0.5933], ["N", "4e", 0.1781, 0.5166, 0.463], ["N", "4e", 0.3498, 0.1622, 0.3512], ["S", "4e", 0.063, 0.7179, 0.4551], ["S", "4e", 0.3466, 0.5909, 0.259], ["S", "4e", 0.4379, 0.6354, 0.8082]], "relaxed_in": "r²SCAN", "starting_structure": "a calculated one from the Materials Project", "slab": {"atoms": 96, "thickness_A": 32.0, "surface_cell": {"a": 7.8, "b": 9.31, "gamma": 107.8}}}, "values": {"surface_energy_J_per_m2": 0.18, "ionisation_energy_eV": 4.75, "electron_affinity_eV": 1.21, "ionisation_energy_hse06_eV": 5.22, "electron_affinity_hse06_eV": 0.94, "gap_at_face_eV": 3.54, "tensile_surface_stress_averaged_over_directions_N_per_m": 0.0, "outer_atoms_move_out_from_slab_middle_A": {"Rb": -0.27}}, "ground_state": {"method": "r²SCAN", "program": "dft", "energy_above_hull_meV_per_atom": 121, "magnetic_order": "none"}, "notes_on_the_results": {"notes": ["Another cut of this face gives 0.22 J/m²."]}, "run_times": {"this_property": ["The learned potential PET-OMat, first guess at the structure, which DFT may not use (48 atoms): 10 s on 4 vCPUs (Intel Xeon).", "The learned potential PET-OMat, screening and relaxations of candidate slabs, 5 runs: from 4.2 min (at most 128 atoms, 1 face) to 24 min (at most 128 atoms, 10 faces) on 16 vCPUs, summing to 56 min.", "r²SCAN relaxation in a fixed cell, 10 runs (cell with vacuum): from 44 s (48 atoms, 6 k-points, 5 steps) to 6.0 min (144 atoms, 3 k-points, 14 steps) on 16 vCPUs, summing to 22 min.", "r²SCAN single point, 18 runs: from 10 s (48 atoms, 4 k-points, cell with vacuum) to 3.1 min (144 atoms, 6 k-points, cell with vacuum) on 16 vCPUs, summing to 15 min.", "r²SCAN single point with band energies, 6 runs: from 14 s (48 atoms, 8 k-points, bands at 1 k-point) to 4.6 min (144 atoms, 6 k-points, bands at 12 k-points, cell with vacuum) on 16 vCPUs, summing to 15 min.", "r²SCAN single point with band energies (48 atoms, 6 k-points, bands at 1 k-point): 33 s on 4 vCPUs (Intel Xeon).", "HSE06 single point with band energies (48 atoms, 6 k-points, bands at 1 k-point): 24 s on 32 vCPUs (AMD EPYC).", "HSE06 single point, 5 runs (cell with vacuum): from 57 s (48 atoms, 4 k-points) to 8.4 min (96 atoms, 2 k-points) on 16 vCPUs, summing to 19 min.", "Together these used 34 vCPU-hours.", "These runs were for 5 cuts of its faces together."]}}